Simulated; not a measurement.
{"formula": "ZrCo2B2", "space_group": "I4/mmm", "property": "orbital make-up of the electronic states", "method": {"name": "r²SCAN, with Löwdin's projections of the states", "program": "our DFT code", "known_error": "In our tests on 61 crystals, our DFT code and VASP agreed within 0.05 eV on a centre and 1 point on a share nine times in ten, but another choice of orbitals often changes a share by 10 to 60% of itself, and typically moves a centre by 0.1 eV, or by 0.3 for an early metal's d and 0.7 for a metal's p."}, "notes": ["Our DFT code projects the states on free atoms' orbitals, made orthogonal by Löwdin's method, and our own script averages over energy, so counts and shares are approximate.", "A shell's centre is the mean energy of the middle 80% of its filled states, over all its element's atoms, and its marks are the means around their 10% and 90% points. Its count includes its share of the bonds, so a formally empty shell has one too.", "Energies are from the Fermi level, and states are counted down to −12 eV, or −17 for Zr 4d and B 2p. A shell may have gaps between its marks, so its centre is a mean and needn't be a level. Weight in a distant band can pull a mark far out, and the centre too.", "Densities of states are of both spins, and are converged to about 5%, except beside narrow peaks and in dips. Those at the Fermi level are averaged over about 0.1 eV, so beside a steep edge they take in its tail.", "The rest of the states lies in shells that aren't named, such as most elements' outer s, or in no orbital, as between the atoms. Most metals' empty p shells aren't projected on, so their neighbours' counts and shares take in part of that weight.", "The remaining notes are on the crystal's structure and ground state.", "r²SCAN puts the magnetic metals Cr, Fe and Co too low in energy beside many of their compounds, so one that has been made can seem unstable, most of all where that element is among its competing phases."], "values": {"filled_shells": {"Zr 4d": {"electrons_per_atom": 2.9, "centre_eV": -3.22, "lower_mark_eV": -7.7, "upper_mark_eV": -0.6}, "Co 3d": {"electrons_per_atom": 7.8, "centre_eV": -2.27, "lower_mark_eV": -4.6, "upper_mark_eV": -0.7}, "B 2p": {"electrons_per_atom": 2.7, "centre_eV": -3.79, "lower_mark_eV": -6.7, "upper_mark_eV": -1.3}}, "states_at_the_fermi_level_per_eV_per_atom": 0.34, "mean_states_per_eV_per_atom_in_ranges_from_the_fermi_level": {"−1.5 to 0 eV": 0.92, "−0.3 to 0 eV": 0.39, "0 to 0.3 eV": 0.32, "0 to 1.5 eV": 0.52}, "shares_at_the_fermi_level_percent": {"Co 3d": 53, "Zr 4d": 24, "B 2p": 14, "the rest": 8}, "states_at_the_fermi_level_per_eV_per_atom_of_its_element": {"Zr 4d": 0.41, "Co 3d": 0.45, "B 2p": 0.12}}, "structure": {"cell": {"a": 3.461, "c": 8.522}, "sites": [["Zr", "2a", 0, 0, 0], ["Co", "4d", 0, 0.5, 0.25], ["B", "4e", 0, 0, 0.3801]], "relaxed_in": "r²SCAN", "starting_structure": "a calculated one, made by putting other elements into a structure from the Materials Project or the Crystallography Open Database and relaxing it with the learned potential PET-OMat"}, "ground_state": {"method": "r²SCAN", "program": "our DFT code", "energy_above_hull_meV_per_atom": 25, "magnetic_order": "none"}, "notes_on_the_results": {"notes": ["Within 1.5 eV of the Fermi level the density of states, per eV and atom and averaged over about 0.1 eV, is highest (1.36) at −0.90 eV. Within 1.5 eV of the Fermi level it is lowest (0.31) at +0.20 eV."]}, "run_times": {"this_property": ["Our DFT code, r²SCAN single point with density of states (5 atoms, 11×11×11 k-mesh, 20×20×20 k-mesh for the density of states): 27 s on 4 vCPUs (AMD EPYC)."]}}